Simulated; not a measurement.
{"formula": "Bi10Se3", "space_group": "R-3m", "property": "electric field gradients and quadrupole couplings", "method": {"name": "r²SCAN+rVV10", "program": "dft", "known_error": "In our tests on 74 crystals, 83 quadrupole couplings of various elements lay typically 10% from the measured ones, and within 25% four times in five, though small ones can be far off."}, "notes": ["Spin–orbit coupling is left out, which can move the gradients at and beside Bi. In our tests it moved some heavy elements' by next to nothing, and Bi's in Bi₂Se₃ by over half."], "caution": "Some of these results are doubtful; see the notes after them.", "values": {"sites": null}, "structure": {"cell": {"a": 4.392, "c": 76.649}, "sites": [["Bi", "6c", 0, 0, 0.0728], ["Bi", "6c", 0, 0, 0.1499], ["Bi", "6c", 0, 0, 0.2387], ["Bi", "6c", 0, 0, 0.3103], ["Bi", "6c", 0, 0, 0.4615], ["Se", "3a", 0, 0, 0], ["Se", "6c", 0, 0, 0.3752]], "relaxed_in": "r²SCAN+rVV10", "starting_structure": "a calculated one, made by putting other elements into a structure from the Materials Project or the Crystallography Open Database and relaxing it with the learned potential PET-OMat"}, "ground_state": {"method": "r²SCAN+rVV10", "program": "dft", "energy_above_hull_meV_per_atom": 8, "magnetic_order": "none"}, "notes_on_the_results": {"notes": ["The gradients are for atoms at rest. Vzz is the tensor's principal value of largest size, in 10²¹ V/m², and η its asymmetry. C_Q is the size of eQVzz/h, for ²⁰⁹Bi, which has spin 9/2 and Q = −422 mb (arXiv:2503.19488). A site's number counts its element's sites in the structure's order. None is given as a value, since a gradient at Bi didn't settle.", "At Bi1, Vzz = +3.43 along c and η = 0, so ²⁰⁹Bi has C_Q = 35.0 MHz and its highest NQR line at 5.84 MHz. A coarser mesh of k-points changes it by 19%.", "At Bi2, Vzz = −0.47 along c and η = 0, so ²⁰⁹Bi has C_Q = 4.78 MHz and its highest NQR line at 0.797 MHz. A coarser mesh of k-points changes it by 23%.", "The gradient at Bi3 didn't settle, since its Vzz of about +0.16 changes by 0.52 on a coarser mesh of k-points.", "At Bi4, Vzz = −13.5 along c and η = 0, so ²⁰⁹Bi has C_Q = 138 MHz and its highest NQR line at 23.0 MHz.", "The gradient at Bi5 didn't settle, since its Vzz of about +0.18 changes by 0.52 on a coarser mesh of k-points.", "By Löwdin's projections, Bi1's p orbital along the axis of Vzz holds 1.02 electrons, and the two across it 0.99 each on average; Bi2's p orbital along the axis of Vzz holds 1.06 electrons, and the two across it 1.03 each on average; Bi4's p orbital along the axis of Vzz holds 0.84 electrons, and the two across it 0.78 each on average. These counts move charge from anions to cations, so they compare only between sites with like neighbours, and to about 0.03 electron. In our tests an imbalance of under 0.2 electron followed the gradient poorly.", "Vzz at other sites: Se1 −1.36, Se2 −7.10.", "At another element's site that isn't called unsure, a coarser mesh of k-points may change the gradient by up to a quarter, or by 0.04 × 10²¹ V/m² where it is small.", "The remaining notes are on the crystal's structure and ground state.", "The ground state's bands, in r²SCAN+rVV10, touch or overlap only slightly, and that functional can close a real gap.", "Spin–orbit coupling takes the ground state's density of states at the Fermi level from 0.07 to 0.11 per eV per atom."]}, "run_times": {"this_property": ["r²SCAN+rVV10 single point with electric field gradients, 2 runs (13 atoms, 800 eV cutoff): 39 s (242 k-points) and 63 s (529 k-points) on 16 vCPUs (AMD EPYC).", "r²SCAN+rVV10 single point (13 atoms, 242 k-points): 22 s on 16 vCPUs (AMD EPYC).", "Together these used 33 vCPU-minutes."]}}